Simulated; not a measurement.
{"formula": "ZrCu2Zn", "space_group": "F-43m", "property": "relaxed structure and formation energy", "method": {"name": "r²SCAN", "program": "dft", "known_error": "On alloys and other crystals with few anions or none in our tests, it missed measured formation enthalpies by 0.05 eV per atom and volumes by 1.5% on average. Its competing phases and elements may have used any of our builds. Put on one zero, their energies agreed within 0.13 meV per atom in nine of ten, but about one magnetic run in fifty ended in another state."}, "notes": ["A learned potential took the relaxation's first steps, and DFT finished it. No distortion of lower symmetry was looked for, except any that an order of spins or orbitals brings, so the crystal may be unstable against one.", "The hull is built from a list of measured and predicted phases of these elements, in the same method. Most of those were relaxed by a learned potential and then loosely by DFT, which in a few left the potential's cell as it was.", "In our tests the cohesive energies of 22 transition metals missed by 0.4 eV per atom on average, and a compound carries its elements' errors in proportion.", "The states at the Fermi level are averaged over about 0.1 eV.", "A label such as Cu1 counts that element's sites, in the structure's order.", "The formation energy is relative to ω-Zr (lower in r²SCAN than its usual form), fcc Cu and hcp Zn."], "structure": {"cell": {"a": 6.162}, "sites": [["Zr", "4a", 0, 0, 0], ["Cu", "4b", 0.5, 0.5, 0.5], ["Cu", "4c", 0.25, 0.25, 0.25], ["Zn", "4d", 0.75, 0.75, 0.75]], "relaxed_in": "r²SCAN", "before_relaxation": {"source": "a calculated one from the Alexandria database", "space_group": "F-43m", "cell": {"a": 6.231}, "sites": [["Zr", "4a", 0, 0, 0], ["Cu", "4b", 0.5, 0.5, 0.5], ["Cu", "4c", 0.25, 0.25, 0.25], ["Zn", "4d", 0.75, 0.75, 0.75]]}}, "values": {"formation_energy_eV_per_atom": -0.168, "energy_above_hull_meV_per_atom": 80, "cohesive_energy_eV_per_atom": 3.91, "band_gap_eV": 0.0, "states_at_fermi_level_per_eV_per_atom": 0.34, "unenhanced_sommerfeld_coefficient_mJ_per_K2_per_mol_of_atoms": 0.81, "density_g_per_cm3": 8.05, "volume_Å3_per_atom": 14.62, "magnetic_order": "none", "dimensions_of_bonding": 3, "is_polar": false, "nearest_neighbours_Å": {"Cu–Cu": 2.67, "Zr–Zn": 2.67}, "neighbours": {"Zr": "4 Zn at 2.67 Å and 10 Cu (4 at 2.67 and 6 at 3.08 Å)", "Cu1": "4 Cu at 2.67 Å, 4 Zn at 2.67 Å and 6 Zr at 3.08 Å", "Cu2": "4 Cu at 2.67 Å, 4 Zr at 2.67 Å and 6 Zn at 3.08 Å", "Zn": "4 Zr at 2.67 Å and 10 Cu (4 at 2.67 and 6 at 3.08 Å)"}, "lowest_mixture_of_other_formulas": [{"formula": "Zr14Cu51", "space_group": "P-6", "share_of_atoms": 0.609, "formation_energy_eV_per_atom": -0.176, "structure_is_from": "the Materials Project"}, {"formula": "ZrZn2", "space_group": "Fd-3m", "share_of_atoms": 0.3, "formation_energy_eV_per_atom": -0.374, "structure_is_from": "the Materials Project"}, {"formula": "Zr6Cu7Zn16", "space_group": "Fm-3m", "share_of_atoms": 0.091, "formation_energy_eV_per_atom": -0.281, "structure_is_from": "the Materials Project"}], "energy_above_that_mixture_meV_per_atom": 77}, "measured": ["Measured on ZrZnCu2 (Fm-3m): volume 14.75 Å³/atom (diffraction)."], "notes_on_the_results": {"notes": ["The crystal lies 80 meV per atom above another structure of this formula, a measured one (COD 1524552) in space group Fm-3m. That structure has a formation energy of −0.248 eV per atom and 14.6 Å³ per atom, and is listed with 4 atoms in its primitive cell. On its own mesh of k-points, that structure's gap is zero in r²SCAN.", "No lower state came from starting with parallel spins."]}, "run_times": {"relaxation_and_ground_state": ["The learned potential PET-MAD, first guess at the structure, which DFT may not use (4 atoms): 10 s on 4 vCPUs (Intel Xeon).", "r²SCAN single point, 4 runs (4 atoms): from 4 s (8×8×8 k-mesh, light settings) to 7 s (8×8×8 k-mesh, spin-polarised, light settings) on 4 vCPUs (Intel Xeon), summing to 24 s.", "r²SCAN relaxation, 2 runs (4 atoms, 4 steps): 9 s (9×9×9 k-mesh) and 15 s (15×15×15 k-mesh) on 4 vCPUs (Intel Xeon).", "r²SCAN single point with band energies (4 atoms, 9×9×9 k-mesh, bands at 132 k-points): 9 s on 4 vCPUs (Intel Xeon).", "Together these used 4.5 vCPU-minutes."]}}